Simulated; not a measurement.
{"molecule": "TiMe3", "what": "How trimethyltitanium ionises, takes up an electron and breaks into ions, in the gas", "formula": "C3H9Ti", "ligands": {"Me": "methyl"}, "about": "Each species is calculated as one molecule in vacuum, in its lowest form found. Molecules are chosen to fill series, and some have never been made.", "series": ["The ions of MMe3, in the gas", "The ions of TiX3, in the gas", "The ions of TiCp₃₋ₙMeₙ, in the gas", "The ions of TiMeₙ, in the gas", "The ions of TiMe₃₋ₙFₙ, in the gas", "The ions of TiMe₃₋ₙClₙ, in the gas", "Ions by the loss of Me from MMe3, in the gas", "Ions by the loss of X from TiX3, in the gas", "Ions by the loss of Me from TiCp₃₋ₙMeₙ, in the gas", "Ions by the loss of Me from TiMeₙ, in the gas"], "method": {"program": "PySCF 2.15.1, with density fitting. Our own code converges most of its orbitals, by direct minimisation, moves the atoms, and does some of its sums in a faster order.", "structures": "Relaxed in ωB97X-D3(BJ) and def2-TZVP (def2-SVP on C and H past 12 atoms), with core potentials beyond Kr, and with diffuse s and p functions for an anion. Differences of its forces gave the harmonic vibrations. Hirshfeld's charges and spins rest on spherical, spin-restricted Hartree–Fock atoms in their ground configurations, with fractional fillings.", "search": "A neutral's shapes, conformers and spins were searched with the learned potential OrbMol-v2, and then with DFT. Each ion was relaxed in its likely spins, first in def2-SVP, from the neutral's structure, from forms that the potential proposed and, with up to 8 atoms, from stretched and bent ones. It's the lowest form that any start reached, even if its bonds changed. Other isomers weren't searched for, and may lie lower.", "energies": "Differences of single points on those structures, with all electrons and scalar relativity (X2C), in x2c-TZVPPall with diffuse s, p and d functions (on H, x2c-TZVPall with a diffuse s). Each electronic state is the lowest found in ωB97X-D3(BJ), and the other methods start from it. Open shells are unrestricted, and so is a singlet where that was found to lower it. The main method is ωB97M-V, whose VV10 term is added after convergence, and B2GP-PLYP is a double hybrid. Each species has the spin that is lowest in ωB97M-V, unless all three other functionals put another lower. PBE0, and r²SCAN more so, tend to spread a hole or an extra electron too widely, which makes such ions too stable. An anion counts only if it holds its electron, in ωB97M-V and at its own structure, since the energy of one that doesn't depends on the basis.", "CCSD(T)": "On BHandHLYP's determinant of the same state, in x2c-QZVPPall with diffuse s to f functions (on H, x2c-TZVPPall with diffuse s and p). The empty orbitals are cut to the natural ones with fillings over about 10⁻⁴, and MP2 adds the rest. The valence is correlated, with the outer core of groups 1 to 12 and the filled d shell of groups 13 and 14. It isn't extrapolated to a complete basis.", "shared_terms": "Every method's value includes the same spin–orbit shift, from two-component X2C with Boettger's screening, in a split-valence basis, with 30% exact and 70% non-collinear Slater exchange, whose spin part is scaled where a transition metal's spin would otherwise change. In tests that scaling itself lowered a state by up to 0.14 eV (2% of an ionisation energy), and which states had it isn't recorded. The shift can also miss much of a degenerate level's lowering, which matters most in small radicals of heavy metals. Adiabatic values and thresholds are for 0 K, with the same unscaled zero-point energies. Vertical ones have none. An affinity is positive where the anion lies below the neutral.", "neutrals_whose_search_was_refined_in_PBE0-D3(BJ)_in_dft": ["TiMe3", "TiMe2", "CH3"]}, "checks_against_measurements": ["On 24 measured vertical ionisation energies of transition metals' compounds (d⁰ and d¹⁰ halides and oxides, metallocenes and two carbonyls), ωB97M-V is off by a mean of 0.22 eV (2.3%), which passes the limit of 5% that was set beforehand, as do its trends. It had no case like this one, so this counts as unchecked.", "On 23 measured adiabatic ionisation energies of transition metals' compounds (small oxides, carbonyls, Cp compounds and three monofluorides), ωB97M-V is off by a mean of 0.22 eV (2.9%), which passes the limit of 5% that was set beforehand, as do its trends. It had no case like this one, so this counts as unchecked.", "On 36 measured adiabatic electron affinities of transition metals' compounds (mostly oxides and carbonyls, with only two halides), ωB97M-V is off by a mean of 0.20 eV (9.8%), which passes the limit of 12% that was set beforehand, as do its trends. It had no case like this one, so this counts as unchecked.", "On 14 measured vertical detachment energies (two thirds of them of metal halides' closed-shell anions), ωB97M-V is off by a mean of 0.13 eV (2.7%), but that is too few to judge. It gave no value for 1 more. Its mean signed error is -2.0%, and its largest is 0.22 eV. Its differences between related molecules are 17% off, and 5 of the 5 that are clearly not zero have the right sign. The other methods' mean errors are PBE0-D3(BJ) 11.1% on 14, r²SCAN-D4 15.0% on 14, B2GP-PLYP-D3(BJ) 5.4% on 14, CCSD(T) 1.2% on 14.", "On 16 measured thresholds of dissociative ionisation (of halomethanes, three hydrides and three carbonyls), ωB97M-V is off by a mean of 0.25 eV (2.1%), which passes the limit of 3% that was set beforehand, as do its trends. It had no case like this one, so this counts as unchecked.", "Vertical affinities and the other thresholds have no check of their own."], "check_of_the_search": "120 of these molecules, of up to 25 atoms, were drawn at random and calculated again from other starts, with twice the search. Of 63 main-group ones, 59 kept their ionisation energies and adiabatic affinity within 0.05 eV (about 0.5% of an ionisation energy), and in 1 a value changed by over 0.2 eV or only one search found the ion. Of 57 with a transition metal, 54 kept their ionisation energies and adiabatic affinity within 0.05 eV (about 0.5% of an ionisation energy), and in none a value changed by over 0.2 eV or only one search found the ion.", "check_in_a_second_code": "Psi4 1.11 repeated ωB97M-V's single points for 56 small molecules drawn at random, from its own first guess and with no search for the electronic state. Of 99 adiabatic ionisation energies and affinities, 88 agree within 0.02 eV (about 0.2% of an ionisation energy, or 1% of an affinity), and 9 differ by over 0.1 eV. In 8 of those Psi4's total energies are the higher, as they would be if it stopped in a higher state. The median difference is 0.3 meV. ", "doubts": ["Some of these results are doubtful; see the notes after them."], "ionisation": {"vertical_ionisation_energy": {"eV": {"ωB97M-V": 7.43, "PBE0-D3(BJ)": 7.31, "r²SCAN-D4": 7.14, "B2GP-PLYP-D3(BJ)": 7.29, "CCSD(T)": 7.36}, "agreement": "They agree on its sign, and span 0.29 eV (4% of ωB97M-V's).", "of_which_eV": {"spin–orbit": 0.0}}, "adiabatic_ionisation_energy": {"eV": {"ωB97M-V": 6.99, "PBE0-D3(BJ)": 6.91, "r²SCAN-D4": 6.77, "B2GP-PLYP-D3(BJ)": 6.86, "CCSD(T)": 6.91}, "agreement": "They agree on its sign, and span 0.22 eV (3% of ωB97M-V's).", "of_which_eV": {"zero-point": 0.03, "spin–orbit": 0.0}}, "the_ion's_relaxation_from_the_neutral's_structure_in_ωB97M-V_eV": -0.47, "the_orbital_that_is_emptied_in_ωB97M-V": {"percent_on": {"Ti 3d": 76, "Ti 4s": 14, "C 2p": 6, "beyond the free atoms' filled and partly filled shells": 4}, "rms_radius_Å": 1.3, "without_that_electron_it_is_a": "singlet"}}, "attachment": {"vertical_electron_affinity": {"eV": {"ωB97M-V": 0.19, "PBE0-D3(BJ)": 0.15, "r²SCAN-D4": 0.21, "B2GP-PLYP-D3(BJ)": 0.23, "CCSD(T)": 0.34}, "agreement": "They agree on its sign, and span 0.19 eV (100% of ωB97M-V's).", "of_which_eV": {"spin–orbit": 0.0}}, "adiabatic_electron_affinity": {"eV": {"ωB97M-V": 0.52, "PBE0-D3(BJ)": 0.47, "r²SCAN-D4": 0.38, "B2GP-PLYP-D3(BJ)": 0.45, "CCSD(T)": 0.48}, "agreement": "They agree on its sign, and span 0.14 eV (27% of ωB97M-V's).", "of_which_eV": {"zero-point": 0.07, "spin–orbit": 0.0}}, "anion's_vertical_detachment_energy": {"eV": {"ωB97M-V": 0.82, "PBE0-D3(BJ)": 0.8, "r²SCAN-D4": 0.74, "B2GP-PLYP-D3(BJ)": 0.74, "CCSD(T)": 0.79}, "agreement": "They agree on its sign, and span 0.08 eV (10% of ωB97M-V's).", "of_which_eV": {"spin–orbit": 0.0}}, "the_ion's_relaxation_from_the_neutral's_structure_in_ωB97M-V_eV": -0.27, "the_extra_electron's_orbital_in_the_relaxed_anion_in_ωB97M-V": {"percent_on": {"Ti 3d": 94}, "rms_radius_Å": 1.1, "without_that_electron_it_is_a": "doublet"}}, "breaking": {"a_threshold_is": "The least energy that an electron has to bring, for two parts at rest in their lowest forms. An ion can appear later than that, since no barrier or rate of breaking is calculated, and attachment happens only at the molecule's resonances, which aren't calculated either. A negative threshold means that the step gives out energy. To break a bond into neutrals or an ion pair, an electron usually has to excite the molecule first, which can take several eV more than the energy given. Only the breaks that are listed were calculated, and another, such as one within a ligand or the loss of H2 or HX, may need less.", "breaks": [{"parts": [{"species": "TiMe2", "name": "dimethyltitanium", "spins": {"TiMe2": "triplet", "TiMe2⁺": "doublet", "TiMe2⁻": "doublet"}, "in_ωB97M-V_eV": {"adiabatic ionisation energy": 6.66, "adiabatic electron affinity": 0.52}}, {"species": "CH3", "name": "methyl radical", "spins": {"CH3": "doublet", "CH3⁺": "singlet", "CH3⁻": "singlet"}, "in_ωB97M-V_eV": {"adiabatic ionisation energy": 9.74, "adiabatic electron affinity": 0.05}}], "thresholds": [{"bond dissociation energy at 0 K": "TiMe3 → TiMe2 + CH3", "eV": {"ωB97M-V": 2.72, "PBE0-D3(BJ)": 2.67, "r²SCAN-D4": 2.64, "B2GP-PLYP-D3(BJ)": 2.7, "CCSD(T)": 2.87}, "agreement": "They agree on its sign, and span 0.23 eV (8% of ωB97M-V's).", "of_which_eV": {"zero-point": -0.12, "spin–orbit": 0.0}}, {"dissociative ionisation": "e⁻ + TiMe3 → TiMe2⁺ + CH3 + 2 e⁻", "eV": {"ωB97M-V": 9.38, "PBE0-D3(BJ)": 9.35, "r²SCAN-D4": 9.34, "B2GP-PLYP-D3(BJ)": 9.4, "CCSD(T)": 9.59}, "agreement": "They agree on its sign, and span 0.25 eV (3% of ωB97M-V's).", "of_which_eV": {"zero-point": -0.1, "spin–orbit": 0.0}, "dissociation_energy_of_TiMe3⁺_into_these_in_ωB97M-V_eV": 2.39}, {"dissociative ionisation": "e⁻ + TiMe3 → TiMe2 + CH3⁺ + 2 e⁻", "eV": {"ωB97M-V": 12.46, "PBE0-D3(BJ)": 12.66, "r²SCAN-D4": 12.79, "B2GP-PLYP-D3(BJ)": 12.47, "CCSD(T)": 12.68}, "agreement": "They agree on its sign, and span 0.33 eV (3% of ωB97M-V's).", "of_which_eV": {"zero-point": -0.08, "spin–orbit": 0.0}, "dissociation_energy_of_TiMe3⁺_into_these_in_ωB97M-V_eV": 5.47}, {"dissociative attachment": "e⁻ + TiMe3 → TiMe2⁻ + CH3", "eV": {"ωB97M-V": 2.2, "PBE0-D3(BJ)": 2.21, "r²SCAN-D4": 2.19, "B2GP-PLYP-D3(BJ)": 2.29, "CCSD(T)": 2.23}, "agreement": "They agree on its sign, and span 0.10 eV (5% of ωB97M-V's).", "of_which_eV": {"zero-point": -0.16, "spin–orbit": 0.0}, "dissociation_energy_of_TiMe3⁻_into_these_in_ωB97M-V_eV": 2.73}, {"dissociative attachment": "e⁻ + TiMe3 → TiMe2 + CH3⁻", "eV": {"ωB97M-V": 2.67, "PBE0-D3(BJ)": 2.74, "r²SCAN-D4": 2.77, "B2GP-PLYP-D3(BJ)": 2.75, "CCSD(T)": 2.82}, "agreement": "They agree on its sign, and span 0.15 eV (6% of ωB97M-V's).", "of_which_eV": {"zero-point": -0.15, "spin–orbit": 0.0}, "dissociation_energy_of_TiMe3⁻_into_these_in_ωB97M-V_eV": 3.19}, {"ion pair": "e⁻ + TiMe3 → TiMe2⁺ + CH3⁻ + e⁻", "eV": {"ωB97M-V": 9.33, "PBE0-D3(BJ)": 9.42, "r²SCAN-D4": 9.47, "B2GP-PLYP-D3(BJ)": 9.44, "CCSD(T)": 9.54}, "agreement": "They agree on its sign, and span 0.21 eV (2% of ωB97M-V's).", "of_which_eV": {"zero-point": -0.13, "spin–orbit": 0.0}}]}], "notes": ["In ωB97M-V the lowest dissociative ionisation here is e⁻ + TiMe3 → TiMe2⁺ + CH3 + 2 e⁻, at 9.38 eV. It's the lowest in the other methods too.", "In ωB97M-V the lowest dissociative attachment here is e⁻ + TiMe3 → TiMe2⁻ + CH3, at 2.20 eV. It's the lowest in the other methods too."]}, "structures": [{"species": "TiMe3", "spin": "doublet", "⟨S²⟩_in_ωB97M-V": 0.75, "in_ωB97X-D3(BJ)": {"parts": [{"part": "Ti", "count": 1, "Hirshfeld_charge_e": 0.57, "Hirshfeld_spin": 1.0}, {"part": "Me", "count": 3, "distances_Å": {"Ti–C": 2.091}, "Hirshfeld_charge_e": -0.19, "Hirshfeld_spin": 0.0}], "angles_degrees": {"C–Ti–C": [118]}, "zero_point_energy_eV": 2.758, "atoms_Å": "Ti 0.000 0.000 0.000; C -0.807 -1.671 0.963; H -1.697 -1.368 1.549; H -1.129 -2.447 0.245; H -0.086 -2.127 1.665; C -0.336 0.208 -2.053; H -0.694 -0.733 -2.508; H -1.112 0.979 -2.227; H 0.576 0.526 -2.590; C 1.735 0.847 0.802; H 2.466 1.112 0.018; H 1.477 1.777 1.347; H 2.228 0.167 1.521"}}, {"species": "TiMe3⁺", "spin": "singlet", "spins_relaxed": ["singlet", "triplet"], "starts_relaxed": {"by the learned potential": 20, "by DFT": 3}, "in_ωB97X-D3(BJ)": {"parts": [{"part": "Ti", "count": 1, "Hirshfeld_charge_e": 0.89}, {"part": "Me", "count": 3, "distances_Å": {"Ti–C": 1.995}, "Hirshfeld_charge_e": 0.04}], "angles_degrees": {"C–Ti–C": [104]}, "zero_point_energy_eV": 2.785, "atoms_Å": "Ti 0.000 0.000 0.000; C 1.219 -1.547 0.317; H 1.541 -1.585 1.371; H 0.684 -2.479 0.060; H 2.106 -1.422 -0.333; C 0.821 1.484 1.051; H 1.880 1.584 0.752; H 0.759 1.281 2.133; H 0.268 2.414 0.820; C -1.646 -0.465 1.026; H -1.390 -0.899 2.007; H -2.242 0.455 1.173; H -2.221 -1.204 0.436"}}, {"species": "TiMe3⁻", "spin": "triplet", "⟨S²⟩_in_ωB97M-V": 2.01, "spins_relaxed": ["singlet", "triplet"], "electronic_energies_of_other_low_spins_over_this_one_eV": {"singlet": {"ωB97M-V": 0.14, "PBE0-D3(BJ)": 0.18, "r²SCAN-D4": 0.06, "B2GP-PLYP-D3(BJ)": 0.19, "note": "This is a mixture of spins (⟨S²⟩ is 0.64 in ωB97M-V), so the pure singlet's gap may differ much."}}, "starts_relaxed": {"by the learned potential": 32, "by DFT": 4}, "in_ωB97X-D3(BJ)": {"parts": [{"part": "Ti", "count": 1, "Hirshfeld_charge_e": 0.22, "Hirshfeld_spin": 1.85}, {"part": "Me", "count": 3, "distances_Å": {"Ti–C": 2.222}, "Hirshfeld_charge_e": -0.41, "Hirshfeld_spin": 0.06}], "angles_degrees": {"C–Ti–C": [109, 124, 127]}, "zero_point_energy_eV": 2.686, "atoms_Å": "Ti 0.000 0.000 0.000; C 1.211 0.511 -1.792; H 1.293 1.608 -1.950; H 0.780 0.091 -2.726; H 2.252 0.123 -1.725; C 0.957 0.908 1.781; H 1.027 2.013 1.682; H 1.996 0.537 1.914; H 0.422 0.707 2.733; C -1.868 -1.218 -0.053; H -2.315 -1.385 0.948; H -1.690 -2.219 -0.498; H -2.647 -0.728 -0.675"}}], "notes_on_the_results": {"doubts": ["The singlet of TiMe3⁻ lies too close to its triplet to be sure of its spin.", "In ωB97M-V, TiMe2⁻ is a mixture of spins (⟨S²⟩ is 1.05, against 0.75 for a pure doublet), and no energy is corrected for that.", "In the reference determinant of CCSD(T), TiMe3⁻ at the neutral's structure is a mixture of spins (⟨S²⟩ is 0.59, against 0.00 for a pure singlet), which makes CCSD(T) less sure."]}, "run_times": ["ωB97X-D3(BJ) relaxations of a neutral species, with its vibrations, and its single points in four functionals and with spin–orbit coupling, and its ions at that structure, its Hartree–Fock orbitals and its dipole in small fields, in PySCF, 3 runs (4 to 13 atoms): 35 to 1,051 s each on 4 vCPUs (AMD EPYC, Intel Xeon).", "CCSD(T) in a quadruple-zeta basis, in PySCF, 6 runs (13 atoms): 145 to 1,264 s each on 16 vCPUs (AMD EPYC, Intel Xeon).", "search over the ions' shapes, conformers and spins, with the learned potential OrbMol-v2, 3 runs (4 to 13 atoms): 24 to 57 s each on 4 vCPUs (AMD EPYC).", "ωB97X-D3(BJ) relaxations of a cation, with its vibrations, and its single points in four functionals and with spin–orbit coupling, in PySCF, 3 runs (4 to 13 atoms): 17 to 379 s each on 4 vCPUs (AMD EPYC).", "ωB97X-D3(BJ) relaxations of an anion, with its vibrations, and its single points in four functionals and with spin–orbit coupling, in PySCF, 3 runs (4 to 13 atoms): 29 to 1,040 s each on 4 vCPUs (AMD EPYC, Intel Xeon).", "CCSD(T) in a quadruple-zeta basis, in PySCF, 3 runs (9 atoms): 143 to 863 s each on 8 vCPUs (AMD EPYC, Intel Xeon).", "CCSD(T) in a quadruple-zeta basis, in PySCF, 3 runs (4 atoms): 9 to 14 s each on 4 vCPUs (AMD EPYC).", "a repeat of two charges' ωB97M-V single points, for the orbital between them, in PySCF (13 atoms): 150 s on 4 vCPUs (AMD EPYC)."]}